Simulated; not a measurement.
{"formula": "WCoP", "space_group": "Pnma", "property": "dilute substitutional solute", "of": {"solute": "Sn"}, "method": {"name": "r²SCAN supercell, relaxed in a fixed cell and corrected for its strain", "program": "dft", "known_error": "In pure non-magnetic metals, plain r²SCAN missed 22 measured heats of solution by 0.13 eV on average and up to 0.5, 32 changes of volume by 0.6 Å³ and up to 3.8, with transition metals' the worst, and 18 bindings with a vacancy by 0.07 eV and up to 0.2, and all three heats at saturation were 0.3 to 0.7 eV too high; no compound was checked."}, "notes": ["One atom of Sn took the place of one of P or W or Co in a supercell of 72 atoms that repeats every 9.6 Å, and the atoms were relaxed in the fixed cell. Each of three unlike sites was calculated.", "The values leave out spin–orbit coupling.", "The remaining notes are on the crystal's structure and ground state.", "r²SCAN puts the magnetic metals Cr, Fe and Co too low in energy beside many of their compounds, so one that has been made can seem unstable, most of all where that element is among its competing phases."], "values": {"replaces": "P", "heat_of_solution_from_its_element_eV": 3.07, "chemical_potential_of_the_replaced_atom_for_that_heat_from_its_element_eV": -0.88, "heat_of_solution_at_saturation_eV": 3.07, "change_of_volume_Å3_per_solute_atom": 10.5}, "structure": {"cell": {"a": 5.751, "b": 3.732, "c": 6.679}, "sites": [["W", "4c", 0.0333, 0.25, 0.1682], ["Co", "4c", 0.1396, 0.25, 0.569], ["P", "4c", 0.2681, 0.25, 0.8786]], "relaxed_in": "r²SCAN", "starting_structure": "a calculated one from the Materials Project"}, "ground_state": {"method": "r²SCAN", "program": "dft", "energy_above_hull_meV_per_atom": 7, "magnetic_order": "none"}, "notes_on_the_results": {"notes": ["Its heat of solution on P is 3.07 eV, counted from grey Sn (space group Fd-3m). That is for the growth of the host that favours the solute most, with a chemical potential, counted from the element at 0 K, of −0.88 eV for P, in equilibrium with elemental W, solid Co₂P (structure by analogy) and solid WCoP₂ from OQMD. The heat would be 3.26 eV on W and 5.83 eV on Co, in the growth that favours each. None of the compounds of Sn that were calculated would form first in that growth, so the heat at saturation is the same. The higher the heat at saturation, the less dissolves. r²SCAN puts grey tin about 0.1 eV too low beside the metal, which raises a heat that is counted from it.", "With the Sn on P, relaxing moves the nearest atoms: 4 Co by 0.17 Å outwards on average; 3 W by 0.11 to 0.22 Å outwards. The Sn ends 0.03 Å off the site, and as nearest neighbours has 4 Co at 2.37 to 2.44 Å and 5 W at 2.58 to 2.70 Å. By the cell's stress and the host's bulk modulus, each atom of Sn would swell the crystal by 10.5 Å³, or 88% of a mean atom's volume. For the fixed cell's strain, 0.08 eV has been taken off its energy there. For a large misfit, larger cells changed the heats by up to 0.2 eV in our three tests, and may change them by more. This state has no moments, and no run started with one on the solute.", "On W the Sn would change the volume by +5.9 Å³, and has 5 P at 2.59 to 2.69 Å, 6 Co at 2.67 to 2.76 Å and 2 W at 2.99 Å. On Co it would change the volume by +13.8 Å³, and has 4 P at 2.49 to 2.54 Å, 2 Co at 2.65 Å and 6 W at 2.74 to 2.79 Å.", "No site between the atoms was calculated. Each cell was relaxed again after the Sn had been pushed 0.3 Å off its place, so that no symmetry could hold it. That gained no more than 0.02 eV. A lower form may still have been missed. Zero-point motion and the entropy of vibrations are left out."]}, "run_times": {"this_property": ["Choice of a supercell: 2 s on 16 vCPUs (AMD EPYC).", "r²SCAN single point, 9 runs: from 49 s (12 atoms, 1,080 k-points) to 6.8 min (72 atoms, 180 k-points) on 16 vCPUs (AMD EPYC), summing to 33 min.", "r²SCAN relaxation in a fixed cell, 9 runs (72 atoms, 18 k-points): from 63 s (4 steps) to 1.9 min (6 steps) on 16 vCPUs (AMD EPYC), summing to 12 min.", "Together these used 12 vCPU-hours.", "Its runs, timed or not, include those on the perfect crystal, but not any shared ones behind its elements' energies and its competing phases."]}}